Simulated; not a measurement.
{"formula": "LaBiO4", "space_group": "C2/c", "property": "Seebeck coefficient against doping and temperature", "of": {"carriers": "electrons"}, "method": {"name": "Boltzmann equation at a constant relaxation time, on HSE06's bands with spin–orbit coupling, as our own script fitted them to its levels and r²SCAN's", "program": "The DFT code and BoltzTraP2 26.3.1"}, "notes": ["BoltzTraP2 interpolated the bands from 208 k-points that symmetry leaves distinct, and misses further points near the edges by about 2 meV.", "Each mass is that of one parabolic band with as many electrons and the same conductivity or Seebeck coefficient.", "The values without an axis are for grains of all orientations side by side. In so low a symmetry the axes are the conductivity's principal ones, which are found anew at each doping and temperature.", "While one sign of carrier conducts, the coefficient depends on how the relaxation time changes with energy, and not on its length. The second set of values has scattering in proportion to the density of states, which in doped crystals missed measurements by more, nearly always falling short, and sometimes had the wrong sign.", "The highest power factor is sought among the dopings of 10¹⁷ to 10²¹ per cm³ that give the coefficient the carriers' own sign, and leave the Fermi level within 0.5 eV of the gap.", "Doping only moves the Fermi level in the static crystal's bands, which is crude at 10²¹ per cm³. Phonon drag and polarons are left out, and whether the crystal can be so doped or so heated isn't calculated.", "The remaining notes are on the crystal's structure and ground state.", "The gap in r²SCAN is typically 20 to 30% too narrow, by our tests."], "caution": "Some of these results are doubtful; see the notes after them.", "values": {"net_doping_per_cm3": [1e+18, 1e+19, 1e+20, 1e+21], "seebeck_coefficient_microvolt_per_K": {"300 K": [-391, -202, -63, null], "600 K": [-483, -288, -118, null], "900 K": [-539, -342, -162, null]}, "seebeck_coefficient_with_scattering_by_density_of_states_microvolt_per_K": {"300 K": [-338, -156, -33, null], "600 K": [-428, -234, -71, null], "900 K": [-478, -283, -104, null]}, "seebeck_coefficient_by_axis_microvolt_per_K": {"best conducting": {"300 K": [-393, -204, -65, null], "600 K": [-485, -290, -121, null], "900 K": [-542, -346, -166, null]}, "second": {"300 K": [-390, -201, -61, null], "600 K": [-480, -285, -114, null], "900 K": [-534, -337, -155, null]}, "third": {"300 K": [-390, -201, -62, null], "600 K": [-482, -287, -117, null], "900 K": [-538, -341, -161, null]}}, "conductivity_over_relaxation_time_1e18_per_ohm_m_s": {"300 K": [0.061, 0.6, 5.4, null], "600 K": [0.057, 0.56, 5.1, null], "900 K": [0.052, 0.52, 4.8, null]}, "conductivity_over_relaxation_time_by_axis_1e18_per_ohm_m_s": {"best conducting": {"300 K": [0.077, 0.76, 7.0, null], "600 K": [0.073, 0.72, 6.7, null], "900 K": [0.068, 0.68, 6.4, null]}, "second": {"300 K": [0.054, 0.53, 4.7, null], "600 K": [0.05, 0.49, 4.4, null], "900 K": [0.045, 0.45, 4.1, null]}, "third": {"300 K": [0.052, 0.51, 4.5, null], "600 K": [0.048, 0.47, 4.3, null], "900 K": [0.044, 0.43, 4.0, null]}}, "fermi_level_above_the_conduction_band_bottom_eV": {"300 K": [-0.05, 0.02, 0.16, null], "600 K": [-0.16, -0.04, 0.14, null], "900 K": [-0.29, -0.11, 0.11, null]}, "conductivity_mass_in_electron_masses": {"300 K": [0.46, 0.47, 0.52, null], "600 K": [0.5, 0.5, 0.55, null], "900 K": [0.54, 0.54, 0.59, null]}, "seebeck_mass_in_electron_masses": {"300 K": [0.45, 0.45, 0.46, null], "600 K": [0.46, 0.46, 0.48, null], "900 K": [0.47, 0.47, 0.49, null]}, "highest_power_factor_over_relaxation_time_1e10_W_per_m_K2_s": {"300 K": 2.7, "600 K": 7.3, "900 K": 13}, "doping_at_that_power_factor_per_cm3": {"300 K": 3e+19, "600 K": 7e+19, "900 K": 1e+20}, "seebeck_coefficient_at_that_power_factor_microvolt_per_K": {"300 K": -136, "600 K": -139, "900 K": -141}, "gap_of_these_bands_eV": 2.49}, "structure": {"cell": {"a": 7.433, "b": 11.575, "c": 5.333, "beta": 128.98}, "sites": [["La", "4e", 0, 0.139, 0.25], ["Bi", "4e", 0, 0.5952, 0.25], ["O", "8f", 0.159, 0.2882, 0.6624], ["O", "8f", 0.2306, 0.4706, 0.2215]], "relaxed_in": "r²SCAN", "starting_structure": "a calculated one from the Open Quantum Materials Database"}, "ground_state": {"method": "r²SCAN", "program": "dft", "energy_above_hull_meV_per_atom": 18, "magnetic_order": "none"}, "notes_on_the_results": {"notes": ["The bands are r²SCAN's, corrected by a fit to HSE06's own levels at 54 k-points. Near the edges the fit misses a point that is left out of it by about 9 meV, on average.", "The bands have a gap of 2.49 eV, against a gap of 1.48 eV in r²SCAN with spin–orbit coupling. HSE06 places f bands only roughly, so these results would be unreliable if the narrow f bands of La lay near a band edge, which this calculation doesn't tell.", "Within 0.3 eV of their bottom, the conduction bands have minima at Γ (one valley). Near the valence band's top the fit misses one of HSE06's own levels by 30 meV.", "A null Seebeck coefficient at one doping is where the Fermi level would lie over 0.5 eV beyond the gap, which wasn't calculated.", "The remaining notes are on the crystal's structure and ground state.", "The crystal lies 18 meV per atom above another structure of this formula, one from our own calculations in space group P2_1/c."], "on_the_method": {"known_error": "In our only tests with gaps over 1 eV in r²SCAN, on three oxides and TiCoSb, whose gaps reach 2.2 eV, it fell short of all 14 measured coefficients, typically by a third."}}, "run_times": {"this_property": ["r²SCAN+SOC single point with band energies, 6 runs (12 atoms, 48 k-points): from 11 s (bands at 10 k-points) to 33 s (bands at 129 k-points) on 16 vCPUs (AMD EPYC), summing to 1.8 min.", "Gaussian-process model of a hybrid's correction to the bands, 4 runs: 2 to 3 s each on 4 vCPUs (AMD EPYC), summing to 10 s.", "HSE06+SOC single point with band energies, 3 runs (12 atoms, 3×3×3 k-mesh, light settings): from 1.8 min (bands at 13 k-points) to 4.1 min (bands at 18 k-points) on 16 vCPUs, summing to 8.1 min.", "BoltzTraP2, band interpolation and Boltzmann transport (12 atoms, 14 bands, 208 irreducible k-points): 9 s on 4 vCPUs (AMD EPYC).", "BoltzTraP2, band interpolation and search for valleys (12 atoms, 14 bands, 208 irreducible k-points): 6 s on 4 vCPUs (AMD EPYC).", "Together these used 2.7 vCPU-hours."]}}